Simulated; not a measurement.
{"formula": "Ag3Sc3ZrS8", "space_group": "R-3m", "property": "Seebeck coefficient against doping and temperature", "of": {"carriers": "holes"}, "method": {"name": "Boltzmann equation at a constant relaxation time, on r²SCAN's bands with spin–orbit coupling", "program": "The DFT code and BoltzTraP2 26.3.1", "known_error": "In our only tests with gaps over 1 eV in r²SCAN, on three oxides and TiCoSb, whose gaps reach 2.2 eV, it fell short of all 14 measured coefficients, typically by a third."}, "notes": ["BoltzTraP2 interpolated the bands from 271 k-points that symmetry leaves distinct, and misses further points near the edges by about 1 meV.", "Each mass is that of one parabolic band with as many holes and the same conductivity or Seebeck coefficient.", "The values without an axis are for grains of all orientations side by side.", "While one sign of carrier conducts, the coefficient depends on how the relaxation time changes with energy, and not on its length. The second set of values has scattering in proportion to the density of states, which in doped crystals missed measurements by more, nearly always falling short, and sometimes had the wrong sign.", "The highest power factor is sought among the dopings of 10¹⁷ to 10²¹ per cm³ that give the coefficient the carriers' own sign, and leave the Fermi level within 0.5 eV of the gap.", "Doping only moves the Fermi level in the static crystal's bands, which is crude at 10²¹ per cm³. Phonon drag and polarons are left out, and whether the crystal can be so doped or so heated isn't calculated.", "The remaining notes are on the crystal's structure and ground state.", "r²SCAN puts Cu's and Ag's filled d levels too high, so such a compound's gap is typically 0.6 to 1.1 eV too narrow, and can close."], "structure": {"cell": {"a": 7.498, "c": 19.042}, "sites": [["Ag", "9d", 0.5, 0, 0.5], ["Sc", "9e", 0.5, 0, 0], ["Zr", "3a", 0, 0, 0], ["S", "6c", 0, 0, 0.2582], ["S", "18h", 0.1661, 0.8339, 0.0746]], "relaxed_in": "r²SCAN", "starting_structure": "a calculated one from the Alexandria database"}, "values": {"net_doping_per_cm3": [1e+18, 1e+19, 1e+20, 1e+21], "seebeck_coefficient_microvolt_per_K": {"300 K": [651, 453, 254, 70], "600 K": [711, 513, 314, 122], "900 K": [744, 549, 351, 156]}, "seebeck_coefficient_with_scattering_by_density_of_states_microvolt_per_K": {"300 K": [640, 442, 246, 61], "600 K": [695, 497, 298, 97], "900 K": [718, 522, 324, 121]}, "seebeck_coefficient_by_axis_microvolt_per_K": {"a": {"300 K": [653, 455, 256, 72], "600 K": [714, 515, 317, 124], "900 K": [745, 551, 353, 158]}, "c": {"300 K": [648, 450, 251, 66], "600 K": [707, 508, 310, 118], "900 K": [742, 545, 347, 153]}}, "conductivity_over_relaxation_time_1e18_per_ohm_m_s": {"300 K": [0.038, 0.38, 3.8, 36], "600 K": [0.036, 0.36, 3.6, 34], "900 K": [0.033, 0.33, 3.3, 30]}, "conductivity_over_relaxation_time_by_axis_1e18_per_ohm_m_s": {"a": {"300 K": [0.035, 0.35, 3.5, 34], "600 K": [0.034, 0.34, 3.4, 32], "900 K": [0.031, 0.31, 3.1, 29]}, "c": {"300 K": [0.043, 0.43, 4.3, 39], "600 K": [0.04, 0.4, 4.0, 37], "900 K": [0.036, 0.36, 3.6, 33]}}, "undoped_seebeck_coefficient_microvolt_per_K": {"900 K": 273}, "undoped_seebeck_coefficient_with_scattering_by_density_of_states_microvolt_per_K": {"900 K": 362}, "undoped_seebeck_coefficient_by_axis_microvolt_per_K": {"a": {"900 K": 102}, "c": {"900 K": 732}}, "undoped_conductivity_over_relaxation_time_1e18_per_ohm_m_s": {"900 K": 0.0027}, "undoped_conductivity_over_relaxation_time_by_axis_1e18_per_ohm_m_s": {"a": {"900 K": 0.003}, "c": {"900 K": 0.0022}}, "undoped_carriers_of_each_sign_per_cm3": {"900 K": 5.3e+16}, "fermi_level_below_the_valence_band_top_eV": {"300 K": [-0.14, -0.08, -0.01, 0.1], "600 K": [-0.32, -0.2, -0.08, 0.09], "900 K": [-0.52, -0.34, -0.16, 0.06]}, "conductivity_mass_in_electron_masses": {"300 K": [0.75, 0.75, 0.75, 0.79], "600 K": [0.79, 0.79, 0.79, 0.83], "900 K": [0.86, 0.86, 0.87, 0.93]}, "seebeck_mass_in_electron_masses": {"300 K": [3.4, 3.4, 3.3, 2.4], "600 K": [2.7, 2.7, 2.7, 2.3], "900 K": [2.4, 2.4, 2.4, 2.1]}, "highest_power_factor_over_relaxation_time_1e10_W_per_m_K2_s": {"300 K": 29, "600 K": 55, "900 K": 75}, "doping_at_that_power_factor_per_cm3": {"300 K": 3e+20, "600 K": 5e+20, "900 K": 8e+20}, "seebeck_coefficient_at_that_power_factor_microvolt_per_K": {"300 K": 169, "600 K": 171, "900 K": 178}, "gap_of_these_bands_eV": 1.47}, "ground_state": {"method": "r²SCAN", "program": "dft", "energy_above_hull_meV_per_atom": 42, "magnetic_order": "none"}, "notes_on_the_results": {"notes": ["The bands have a gap of 1.47 eV, against a gap of 1.49 eV without spin–orbit coupling.", "Within 0.3 eV of their top, the valence bands have maxima at the zone-boundary point k = (0, 0, 1.5) (one valley), at the zone-boundary point k = (0.5, 0, 0.5) (one valley), at the zone-boundary point k = (0, 0, 1.5) (one valley, 0.02 eV lower) and at the zone-boundary point k = (0.5, 0, 0.5) (3 valleys, 0.19 eV lower). Here k is in the reciprocal axes of the conventional cell. Valleys with a barrier of under 15 meV between them count as one.", "The undoped values hang on the gap, and the coefficient above all on the assumption that electrons and holes have the same relaxation time. At 900 K they hold only for a perfect crystal, since a real one's defects can outnumber so few carriers. At 300 and 600 K the gap is too wide for the sums to give them."]}, "run_times": {"this_property": ["r²SCAN+SOC single point with band energies, 3 runs (15 atoms, 3×3×3 k-mesh): from 19 s (bands at 19 k-points) to 67 s (bands at 168 k-points) on 16 vCPUs (Intel Xeon), summing to 2.3 min.", "BoltzTraP2, band interpolation and Boltzmann transport (15 atoms, 14 bands, 271 irreducible k-points): 5 s on 4 vCPUs (AMD EPYC).", "BoltzTraP2, band interpolation and search for valleys (15 atoms, 14 bands, 271 irreducible k-points): 3 s on 4 vCPUs (AMD EPYC).", "Together these used 38 vCPU-minutes."]}}